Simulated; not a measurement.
{"formula": "C9H7NO4Zn", "space_group": "C2/c", "property": "point defect", "of": {"defect": "C vacancy", "site": ["C", "8f", 0.2208, 0.2805, 0.7653]}, "method": {"name": "DD-RSH-CAM supercell at one k-point, with the atoms held where r²SCAN+rVV10 left them after a search in PBEsol, and corrected for its size", "program": "VASP 6.6.1, with our DFT code for the band gap and the permittivities, and pydefect 0.10.1 for the correction"}, "notes": ["Only the nearest neighbours are listed, so longer bonds may be left out.", "The remaining notes are on the crystal's structure and ground state.", "The gap in r²SCAN+rVV10 is typically 20 to 30% too narrow, by our tests."], "caution": "Some of these results are doubtful; see the notes after them.", "structure": {"cell": {"a": 8.498, "b": 13.953, "c": 7.169, "beta": 112.53}, "sites": [["N", "4e", 0, 0.2316, 0.25], ["H", "4e", 0, 0.5061, 0.25], ["H", "8f", 0.1311, 0.2361, 0.8008], ["H", "8f", 0.1512, 0.3185, 0.6243], ["H", "8f", 0.2265, 0.165, 0.118], ["Zn", "4e", 0, 0.0846, 0.25], ["C", "4e", 0, 0.4284, 0.25], ["C", "8f", 0.1385, 0.2787, 0.2503], ["C", "8f", 0.1448, 0.3789, 0.2606], ["C", "8f", 0.1943, 0.0663, 0.7025], ["C", "8f", 0.2208, 0.2805, 0.7653], ["O", "8f", 0.0584, 0.097, 0.5719], ["O", "8f", 0.2093, 0.01, 0.304]], "relaxed_in": "r²SCAN+rVV10", "starting_structure": "a measured one from the Crystallography Open Database"}, "values": {"host_band_gap_eV": 6.39, "stable_charges": [2, 0, -2], "further_charges_may_be_stable": true, "transition_levels": [{"charges": "+2/0", "above_valence_band_eV": 2.79, "below_conduction_band_eV": 3.6}, {"charges": "0/-2", "above_valence_band_eV": 6.03, "below_conduction_band_eV": 0.36}]}, "ground_state": {"method": "r²SCAN+rVV10", "program": "our DFT code", "energy_above_hull_meV_per_atom": 161, "magnetic_order": "none"}, "notes_on_the_results": {"notes": ["Charges from +2 to −2 were calculated, in a supercell of 88 atoms whose images lie 8.5 Å apart. There, at one mean-value k-point, away from Γ, VASP relaxed 17 defect structures with PBEsol, and then, with r²SCAN+rVV10, the best at each charge that the defect held. A relaxation stops, often at its first step in the second functional, once it is predicted to gain under 4 meV more in the first or 8 meV in the second, and that gain is counted. One that runs out of steps may have up to 50 meV left. The size correction (after Kumagai and Oba) uses a static permittivity of 4.2 to 5.0 by axis. Of three sites it is on the one that is lowest at a charge of 0, by 1.19 and 2.41 eV in PBEsol. Its other charges were started only there, and on another site its levels may differ. Of the five sites that C has, only three were calculated.", "VASP then ran DD-RSH-CAM on five of the defect's structures and on the perfect cell, with the atoms held. Those are the states that were stable in r²SCAN or might become so, and the hybrid hasn't tested any other charge. The valence-band top is the perfect cell's highest level, moved by r²SCAN's step from its k-point to the true top, and the gap of 6.4 eV is DD-RSH-CAM's by our DFT code. DD-RSH-CAM's share of exact exchange falls from 100% at short range to 32% at long range, which is the inverse of the crystal's electronic permittivity, and is half way between at 0.4 Å.", "As the Fermi level rises through the gap, the defect's charge goes from +2 to 0, then −2. (+2/0) lies 2.79 eV above the valence-band top and 3.60 eV below the conduction-band bottom. It takes more than one electron at once (negative U), and there the charge +1 lies 1.12 eV higher. (0/−2) lies 6.03 eV above the valence-band top and 0.36 eV below the conduction-band bottom. It takes more than one electron at once, but there the charge −1 lies 0.07 eV higher, so near that a negative U isn't shown.", "Counting from the valence-band top, the study from r²SCAN+rVV10's energies, in HSE06's gap of 4.7 eV, has (+2/0) at 1.57 eV; (0/−1) at 4.51 eV. That puts (+2/0) 3.13 eV and (0/−1) 0.18 eV below HSE06's conduction-band bottom. Not all of that study's levels are settled.", "At a charge of 0, one H atom nearby moves 1.4 Å, into the empty site, and then has 1 C at 1.09 Å, while 2 other H atoms move 1.2 to 1.3 Å, and 4 atoms have between them formed 1 H–H bond of 0.75 Å and 1 C–H bond of 1.09 Å. At a charge of −2, one H atom nearby moves 1.6 Å, and then has 1 H at 0.75 Å, while 2 other H atoms move 0.9 to 1.1 Å, and 5 atoms have between them formed 1 H–H bond of 0.75 Å, 1 C–H bond of 1.10 Å and 1 C–C bond of 1.65 Å. At a charge of +2, one H atom nearby moves 2.1 Å away from the site, and then has 1 O at 0.98 Å, while 2 other H atoms move 1.3 to 1.9 Å, and 6 atoms have between them formed 2 H–O bonds of 0.98 Å and 1 C–H bond of 1.10 Å.", "At a charge of +2, DD-RSH-CAM leaves a force of 1.7 eV/Å, net of any in the perfect cell, on an atom, so that state might gain up to some tenths of an eV by relaxing.", "In the study in r²SCAN, the last electron at a charge of −2 is bound hardly more deeply, if at all, than one that traps itself in the perfect crystal, which gains 0.39 eV with its self-interaction avoided. So it may belong or pass to the host, and that charge may not be stable. In our tests on nine oxides of Zn, Cd or main-group metals, DD-RSH-CAM's gap was always wider than the measured one, by 0.7 eV on average. So this gap may be too wide, and levels may lie nearer one edge or both than is given."], "on_the_method": {"known_error": "This sort of defect wasn't checked systematically, but donors' levels deeper than 0.1 eV were 0.4 eV from measured ones on average, and anion vacancies' 0.2 eV."}}, "run_times": {"this_property": ["Our DFT code, r²SCAN DFPT permittivity and Born charges with their ground state (44 atoms, 24 k-points, further k-points of its own for the field's response): 26 s on 16 vCPUs (Intel Xeon).", "Our DFT code, RPA@r²SCAN dielectric matrix at one q-point with its ground state (44 atoms, 2 k-points, 1,638 empty bands, 150 eV screening cutoff): 1.8 min on 16 vCPUs (Intel Xeon).", "Our DFT code, DD-RSH-CAM single point (44 atoms, 20 k-points): 2.0 min on 16 vCPUs (Intel Xeon).", "Our DFT code, DD-RSH-CAM's screened stand-in single point with band energies (44 atoms, 20 k-points, bands at 2 k-points): 2.2 min on 16 vCPUs (Intel Xeon).", "Our DFT code, r²SCAN single point (44 atoms, 24 k-points): 13 s on 4 vCPUs (AMD EPYC).", "Our DFT code, r²SCAN single point (44 atoms, 120 k-points): 17 s on 16 vCPUs (AMD EPYC).", "Our DFT code, r²SCAN single point with band energies, 2 runs (44 atoms, 24 k-points): 9 s (bands at 38 k-points) and 17 s (bands at 81 k-points) on 16 vCPUs (AMD EPYC).", "Our DFT code, HSE06 single point with band energies (44 atoms, 20 k-points, bands at 2 k-points): 2.2 min on 16 vCPUs (AMD EPYC).", "Our DFT code, r²SCAN single point with band energies (44 atoms, 60 k-points, bands at 4 k-points): 12 s on 16 vCPUs (AMD EPYC).", "Our DFT code, r²SCAN DFPT Γ-point phonons, permittivity and Born charges with their ground state (44 atoms, 24 k-points, further k-points of its own for the field's response): 76 s on 16 vCPUs (AMD EPYC).", "pydefect, finite-size charge corrections, 21 runs: 2 to 3 s each on 4 vCPUs (AMD EPYC), summing to 46 s.", "Its runs, timed or not, include those on the perfect crystal, and the semilocal search for the defect's structures."]}}